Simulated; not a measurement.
{"formula": "ZnPtF6", "space_group": "R-3", "property": "infrared spectrum", "method": {"name": "r²SCAN, from the harmonic vibrations at Γ and the Born charges", "program": "dft", "known_error": "In our tests of r²SCAN on 200 measured infrared and Raman lines of 41 crystals, half of the frequencies were within 1.6% and nine in ten within 7%, soft ones worst, but no intensity was compared with a measurement."}, "notes": ["By symmetry, the optical modes are 3Ag + 3Eg, seen in Raman spectra alone; and 4Au + 4Eu, seen in infrared spectra alone.", "The lines are at their harmonic, transverse frequencies. Stability away from Γ wasn't calculated. Intensities are areas, averaged over directions and for a mole of the formula as it's written. A relative one has the largest as 100, and is null where symmetry forbids the line. Brackets give the direction of the field that is absorbed. Only the main shares of the kinetic energy are given. A line with no motion named may still stretch bonds.", "The values leave out spin–orbit coupling.", "The remaining notes are on the crystal's structure and ground state.", "In our tests on compounds of Rh, Ir, Pd, Pt or Au with oxygen or a halogen, the gap in r²SCAN was typically 30 to 50% narrower than HSE06's, which may itself be too wide.", "With spin–orbit coupling a gap in r²SCAN is usually too narrow, so it needn't be nearer the real one than the gap without."], "structure": {"cell": {"a": 4.97, "c": 13.79}, "sites": [["Zn", "3a", 0, 0, 0], ["Pt", "3b", 0, 0, 0.5], ["F", "18f", 0.0084, 0.3555, 0.2489]], "relaxed_in": "r²SCAN", "starting_structure": "a measured one from the Crystallography Open Database"}, "values": {"infrared_active_lines": 8, "strongest_line_cm-1": 563, "its_intensity_km_per_mol": 908, "total_intensity_km_per_mol": 1896, "highest_polar_longitudinal_frequency_cm-1": 640, "lines": [{"frequency_cm-1": 143, "symmetry": "Eg", "relative_intensity": null, "raman_active": true, "kinetic_energy": "F 100%"}, {"frequency_cm-1": 174, "symmetry": "Eu (⊥ c)", "relative_intensity": 16, "raman_active": false, "kinetic_energy": "Zn 67%, F 21%"}, {"frequency_cm-1": 177, "symmetry": "Au (∥ c)", "relative_intensity": 12, "raman_active": false, "kinetic_energy": "Zn 66%, F 27%"}, {"frequency_cm-1": 221, "symmetry": "Eu (⊥ c)", "relative_intensity": 0, "raman_active": false, "kinetic_energy": "F 87%"}, {"frequency_cm-1": 227, "symmetry": "Ag", "relative_intensity": null, "raman_active": true, "kinetic_energy": "F 100%"}, {"frequency_cm-1": 246, "symmetry": "Ag", "relative_intensity": null, "raman_active": true, "kinetic_energy": "F 100%"}, {"frequency_cm-1": 254, "symmetry": "Au (∥ c)", "relative_intensity": 2, "raman_active": false, "kinetic_energy": "F 78%, Pt 21%"}, {"frequency_cm-1": 257, "symmetry": "Eg", "relative_intensity": null, "raman_active": true, "kinetic_energy": "F 100%"}, {"frequency_cm-1": 336, "symmetry": "Au (∥ c)", "relative_intensity": 4, "raman_active": false, "kinetic_energy": "F 81%, Zn 16%", "motion": "stretches Zn–F"}, {"frequency_cm-1": 340, "symmetry": "Eu (⊥ c)", "relative_intensity": 17, "raman_active": false, "kinetic_energy": "F 76%", "motion": "stretches Zn–F"}, {"frequency_cm-1": 562, "symmetry": "Au (∥ c)", "relative_intensity": 58, "raman_active": false, "kinetic_energy": "F 84%, Pt 16%", "motion": "stretches Pt–F"}, {"frequency_cm-1": 563, "symmetry": "Eu (⊥ c)", "relative_intensity": 100, "raman_active": false, "kinetic_energy": "F 85%", "motion": "stretches Pt–F"}, {"frequency_cm-1": 574, "symmetry": "Eg", "relative_intensity": null, "raman_active": true, "kinetic_energy": "F 100%", "motion": "stretches Pt–F"}, {"frequency_cm-1": 618, "symmetry": "Ag", "relative_intensity": null, "raman_active": true, "kinetic_energy": "F 100%", "motion": "stretches Pt–F"}]}, "ground_state": {"method": "r²SCAN", "program": "dft", "energy_above_hull_meV_per_atom": 0, "magnetic_order": "none"}, "notes_on_the_results": {"notes": ["The Born charges, as means over directions and each element's atoms, are 2.68 for Zn, 3.22 for Pt and −0.98 for F."]}, "run_times": {"this_property": ["r²SCAN DFPT Γ-point phonons, permittivity and Born charges with their ground state (8 atoms, 196 k-points, 196-point k-mesh for the density and further k-points of its own for the field's response): 17 s on 16 vCPUs (AMD EPYC)."]}}